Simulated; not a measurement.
{"formula": "LiHoGe", "space_group": "P-62m", "property": "phonon-limited electrical resistivity", "method": {"name": "An attempt at harmonic phonons and their coupling to the electrons by linear response in r²SCAN, without spin–orbit coupling, and then at the Boltzmann equation, whose result our own script scales to the converged plasma energy", "program": "our DFT code"}, "notes": ["Our DFT code relaxed the crystal again in r²SCAN, where its volume is the same. Linear response gave its harmonic phonons and their coupling to the electrons, on a mesh that stands for a supercell 13 Å wide. The electrons' smearing of 0.4 eV, with which the phonons were calculated, can hide a weak charge-density wave. For the sums over the Fermi surface, the phonons and their coupling were interpolated onto a much denser mesh.", "The 4f moments of Ho, which would scatter the carriers too, are left out.", "The remaining notes are on the crystal's structure and ground state.", "Ho is calculated as trivalent, with its 4f electrons held in the core, so their moment and levels are left out. Its PAW file is pslibrary's, regenerated with an added f projector that was set by agreement with VASP."], "caution": "Some of these results are doubtful; see the notes after them.", "structure": {"cell": {"a": 7.019, "c": 4.212}, "sites": [["Li", "3f", 0.233, 0, 0], ["Ho", "3g", 0.5768, 0, 0.5], ["Ge", "1b", 0, 0, 0.5], ["Ge", "2c", "1/3", "2/3", 0]], "relaxed_in": "r²SCAN", "starting_structure": "a calculated one from the Materials Project"}, "values": {"resistivity_300K_microohm_cm": null}, "ground_state": {"method": "r²SCAN", "program": "our DFT code", "energy_above_hull_meV_per_atom": 0, "magnetic_order_without_4f_moments": "none"}, "notes_on_the_results": {"notes": ["No value is given. It is a semimetal or a poor metal, with a plasma energy of 0.8 eV in r²SCAN, whose few carriers depend too much on the functional and the mesh.", "The run's numbers follow all the same. They may be far off.", "By the Boltzmann equation, phonons give a perfect crystal 94.3 μΩ cm at 300 K, as the inverse of its mean conductivity. It is 191 in the plane of a and b, and 46.9 along c.", "Carriers, in r²SCAN: a plasma energy of 0.80 eV, 0.03 states per eV per atom at the Fermi level, and a root mean square speed of 0.38 × 10⁶ m/s. The plasma energy is a root mean square over directions. It is 0.575 in the plane of a and b, and 1.13 along c.", "Scattering: λ = 0.06, and λ_tr = 0.05 with each collision counted by how much it turns the current. Half of λ_tr comes from phonons under 17.1 meV. The lifetime, by Drude's formula, is 80.1 fs.", "In μΩ cm, the resistivity is 1207 λ_tr over the square of the plasma energy in eV, times 0.96 for how fully 300 K excites the phonons, and times 0.99 for the rest: the current favours the states that scatter least, and the bands change within kT of the Fermi level. With only the temperature and the phonons' excitation changed, as in Ziman's formula, it rises by 0.359% per K at 300 K, and falls to 16.3 μΩ cm at 77 K, where that formula errs high. Half of the resistivity at 77 K comes from phonons under 10.8 meV.", "The mean free path, weighted by the current, is 34.8 nm. A square wire 8 nm wide along c, the best of three directions at right angles, would have 136 μΩ cm, if its walls scatter every electron diffusely. Wires in other directions may differ: in our two tests on cubic metals, they gave up to 7% more in NiAl, and about twice as much in ReO₃.", "By Drude's formula, the resistivity is scaled from the plasma energy on the Fermi surface's mesh to the converged one. The mean free path isn't scaled, and its change with the mesh isn't given. With an eighth of the points on the mesh for the Fermi surface, the resistivity comes out 7% lower, and changes by up to 8% along single directions, and the wire's differs by 2%. That is usually mostly the coarser mesh's own error, and no error bar. The full mesh's density of states is within 3% of the converged one. The phonons' own mesh wasn't refined. At q = (0, 0, 0.5) and q = (0.5, 0, 0.5) in the reciprocal axes of the cell that is given, where a distortion would double the primitive cell, the phonons are merely interpolated, so an instability there could be missed.", "The remaining notes are on the crystal's structure and ground state.", "Learned potentials relaxed some other structures of this formula and put them higher, and DFT didn't calculate them, so one may still be lower.", "The ground state's bands, in r²SCAN, touch or overlap only slightly, and that functional can close a real gap."], "on_the_method": {"known_error": "In our tests it gave 0.35 to 1.6 times the measured resistivities of 37 compounds, and typically 0.85 times, but no crystal in those tests has 4f moments. Those runs had passed the checks that this one failed."}}, "run_times": {"this_property": ["Our DFT code, r²SCAN single point, 2 runs (9 atoms): 11 s (588 k-points) and 21 s (96 k-points) on 4 vCPUs.", "Our DFT code, r²SCAN relaxation (9 atoms, 243 k-points, 2 steps): 7 s on 4 vCPUs (AMD EPYC).", "Our DFT code, r²SCAN DFPT electron–phonon coupling with its ground state, Boltzmann resistivity and Eliashberg equations (9 atoms, 324 k-points, 12-point q-mesh, 6,144-point fine k- and q-mesh): 43 min on 60 vCPUs (Intel Xeon).", "Together these used 43 vCPU-hours."]}}